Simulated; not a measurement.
{"formula": "Cu3O2Cl2", "space_group": "P-1", "property": "effective masses", "method": {"name": "r²SCAN+rVV10 without spin–orbit coupling or phonons, as the bare bands' conductivity masses, averaged over each edge's carriers at 300 K", "program": "The DFT code and BoltzTraP2 26.3.1", "known_error": "We have no test on magnets or on bands as narrow as its holes', whose masses depend strongly on the functional, and whose real carriers often hop as small polarons."}, "notes": ["A carrier's mass is the harmonic mean over directions.", "The distance to the next band is the least at one k-point, among the states within 0.1 eV of the edge.", "The moments are held in their order, which a real crystal may have lost at 300 K. Another order, even of nearly the same energy, can halve or double a heavy mass.", "The remaining notes are on the crystal's structure and ground state.", "Without a U, the gap in r²SCAN+rVV10 of a compound with moments on an open d shell can be several times too narrow.", "r²SCAN+rVV10 can choose the wrong magnetic order, or give one to a crystal that really has none."], "caution": "Some of these results are doubtful; see the notes after them.", "structure": {"cell": {"a": 3.781, "b": 5.675, "c": 5.861, "alpha": 109.96, "beta": 104.73, "gamma": 107.85}, "sites": [["Cu", "1a", 0, 0, 0], ["Cu", "2i", 0.2117, 0.5496, 0.8401], ["O", "2i", 0.228, 0.3839, 0.0801], ["Cl", "2i", 0.2338, 0.8559, 0.6554]], "relaxed_in": "r²SCAN+rVV10", "starting_structure": "a calculated one from the Alexandria database"}, "values": {"electron_mass_mₑ": 2.1, "electron_masses_by_direction_mₑ": {"at 9° from [1−1−1]": 1.5, "at 14° from [110]": 2.0, "at 5° from [101]": 3.3}, "electron_density_of_states_mass_mₑ": 3.1, "effective_density_of_conduction_states_at_300_K_per_cm3": 1.4e+20, "distance_to_the_next_conduction_band_of_its_spin_eV": 0.44, "hole_mass_mₑ": 3.1, "hole_masses_by_direction_mₑ": {"at 4° from a": 1.2, "at 18° from [01−1]": 8.5, "at 15° from the normal to the ab plane": 49}, "hole_density_of_states_mass_mₑ": 8.7, "effective_density_of_valence_states_at_300_K_per_cm3": 6.5e+20, "distance_to_the_next_valence_band_of_its_spin_eV": 0.18}, "ground_state": {"method": "r²SCAN+rVV10", "program": "dft", "energy_above_hull_meV_per_atom": 60, "magnetic_order": "antiferromagnetic"}, "notes_on_the_results": {"notes": ["The gap of these bands, 0.57 eV, is well under HSE06's, 2.65, but HSE06 can overstate the gaps of such compounds, so either may be the nearer.", "The magnetic cell is twice as large as the crystal's primitive cell. That folds the bands, so the next band can be the same one, brought from another wavevector."]}, "run_times": {"this_property": ["r²SCAN+rVV10 single point with band energies, 6 runs (14 atoms, 240 k-points, spin-polarised): from 19 s (bands at 2 k-points) to 77 s (bands at 320 k-points) on 16 vCPUs (Intel Xeon), summing to 4.2 min.", "BoltzTraP2, band interpolation and Boltzmann transport (14 atoms, 8 bands, 680 irreducible k-points): 14 s on 4 vCPUs (AMD EPYC).", "Together these used 68 vCPU-minutes."]}}